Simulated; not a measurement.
{"material": "TaIr on GaN(0001)", "family": "contacts to nitride semiconductors", "design": {"semiconductor": "GaN", "face": "(0001)", "contact": "TaIr"}, "name": "TaIr on GaN(0001)", "semiconductor": "GaN", "semiconductor_face": "(0001)", "contact": "TaIr", "contact_structure": "relaxed from COD 1523600", "contact_space_group": "Pmma", "spin": "none, so any magnetic order is left out", "terminating_element": null, "segregated_element": null, "method": "Periodic cells of alternating semiconductor and contact, each with two interfaces and its own orientation of the contact, which takes the strain. The learned potential PET-MAD chose each cell's endings and arrangement. Our DFT code then relaxed all but the semiconductor's middle in r²SCAN (PAW, 480 eV). A barrier joins r²SCAN's Fermi level to the bulk's HSE06 band edges through the electrostatic potential in that middle, with spin–orbit coupling in the valence edge. It is the named face's, and the interface energy is the mean of that face's and the opposite one's. The interface energy is against the bulk semiconductor and the strained contact, whose strain energy is the learned potential's, at the chemical potentials given, which are in the middle of any range that is left free, and against the pure element for any added atoms. That with no reservoir has each cell at the potentials that favour it least, of those that the two crystals allow. A relaxation has settled once its forces are under 0.12 eV/Å and the next step promises under 0.03 eV, or once they are under 0.35 eV/Å and two steps have gained under 0.03 eV.", "check_against_measurements": {"summary": "This method failed its comparison with measurements on such contacts. Against published electron barriers of 13 contacts on GaN and AlN, it was 1.16 eV off (root mean square), though studies of n-type and p-type layers differ by more than that among themselves. Within one study, the difference between two contacts was 1.00 eV off, which is worse than the 0.42 eV of predicting none. AlGaN₂, BN, most compounds and interface energies are unchecked. That comparison came before the search was made to favour stoichiometric faces, and a rerun of most of its cases was still worse than predicting none. The calculated gaps of GaN and AlN are 3.15 and 5.61 eV, against a measured 3.43 (Liu et al., MRS Proceedings) and 6.02 (Physical Review B 82, 075208, 2010). So these values are this method's, and aren't known to be a real contact's.", "properties": {}}, "notes": ["with one cell, the barrier is that of the arrangement found, and another search could give a different one", "on this polar face the barrier is rough, as the potential's slope in the semiconductor's middle is followed in a straight line to the face", "every interface is clean and at 0 K; the search lets the outer 3 to 4 Å of each crystal mix, which for a reactive metal can take up most or all of the contact, as that may be only 11 Å thick", "the search is short and can miss the lowest arrangement, and the barriers have no image lowering or band bending", "the k-mesh is shifted to leave out the zone's centre, so states at a band's very edge aren't sampled; a negative barrier means that the Fermi level lies in the band, and its size is rough", "VASP supplied the band edges' small steps from the k-mesh to the true extrema, and the spin–orbit shift", "in choosing the cells, any more or less N than a stoichiometric face has was priced at whichever end of the semiconductor's range of chemical potentials favours it least", "the search could add or remove outer atoms, so the element that meets the contact needn't be the one that usually ends this face"], "electron_barrier_eV": 1.63, "hole_barrier_eV": 1.52, "hse06_band_gap_eV": 3.15, "interface_energy_J_per_m2": 1.96, "interface_energy_with_no_reservoir_J_per_m2": 1.96, "values_are": "means over the cells", "cells_without_a_result": 0, "barrier_standard_error_eV": 0.27, "barrier_standard_error_is": "from the 0.27 eV by which such a contact's cells usually scatter", "chemical_potentials_against_the_elements_eV": {"Ga": -0.65, "N": -0.65, "Ta": -0.64, "Ir": -0.64}, "cells": [{"contact_face": "(100)", "contact_strains_percent": [-0.9, -3.5], "area_angstrom2": 26.4, "formula": "Ga27Ir12N27Ta12", "electron_barrier_eV": 1.63, "hole_barrier_eV": 1.52, "interface_energy_J_per_m2": 1.96, "rough_electron_barrier_at_the_opposite_face_eV": 0.7, "k_mesh": [6, 6, 1], "largest_force_eV_per_angstrom": 0.095, "relaxation_settled": true, "thickest_mixed_layer_angstrom": 0.0, "contact_atoms": 24, "contact_atoms_over_3.6_angstrom_from_the_semiconductors": 16, "structure_from_the_learned_potential": {"lattice_angstrom": [[0.0, 5.523, 0.0], [-4.783, -2.761, 0.0], [-2.36, -1.553, 37.988]], "species": ["Ta", "Ta", "Ir", "Ir", "Ir", "Ir", "Ta", "Ta", "N", "N", "N", "Ga", "Ga", "Ga", "N", "N", "N", "Ga", "Ga", "Ga", "N", "N", "N", "Ga", "Ga", "Ga", "N", "N", "N", "Ga", "Ga", "Ga", "N", "N", "N", "Ga", "Ga", "Ga", "N", "N", "N", "Ga", "Ga", "Ga", "N", "N", "N", "Ga", "Ga", "Ga", "N", "N", "N", "Ga", "Ga", "Ga", "N", "N", "Ga", "N", "Ga", "Ga", "Ta", "Ir", "Ir", "Ta", "Ta", "Ir", "Ir", "Ta", "Ta", "Ta", "Ir", "Ir", "Ir", "Ir", "Ta", "Ta"], "cartesian_positions_angstrom": [[-2.992, -0.829, -15.463], [-0.616, 0.579, -15.468], [-0.575, 3.317, -15.047], [-3.008, 1.916, -15.045], [-4.172, -1.545, -13.235], [-1.801, -0.121, -13.238], [-1.756, 2.655, -12.727], [-4.142, 1.258, -12.465], [-1.605, 2.749, -10.686], [-4.707, 2.642, -10.728], [-3.25, 0.118, -10.725], [-4.747, -0.983, -10.139], [-1.625, -0.865, -10.142], [-3.157, 1.856, -9.876], [0.005, 1.827, -8.16], [-1.602, -0.912, -8.161], [-3.178, 1.845, -7.995], [-3.19, -0.029, -7.452], [-0.025, 0.011, -7.451], [-1.558, 2.78, -7.46], [-3.188, -0.01, -5.511], [-0.007, 0.004, -5.511], [-1.582, 2.768, -5.515], [0.002, 1.841, -4.857], [-1.592, -0.92, -4.857], [-3.185, 1.842, -4.875], [0.0, 1.841, -2.917], [-1.594, -0.92, -2.917], [-3.188, 1.841, -2.917], [-3.188, 0.0, -2.277], [0.0, 0.0, -2.277], [-1.594, 2.761, -2.277], [-3.188, 0.0, -0.32], [0.0, 0.0, -0.32], [-1.594, 2.761, -0.32], [0.0, 1.841, 0.32], [-1.594, -0.92, 0.32], [-3.188, 1.841, 0.32], [0.0, 1.841, 2.277], [-1.594, -0.92, 2.277], [-3.188, 1.841, 2.277], [-3.188, 0.0, 2.917], [0.0, 0.0, 2.917], [-1.594, 2.761, 2.917], [-3.189, -0.0, 4.875], [-0.002, -0.002, 4.868], [-1.596, 2.761, 4.877], [0.0, 1.836, 5.503], [-1.592, -0.918, 5.509], [-3.194, 1.842, 5.506], [-3.203, 1.841, 7.466], [-0.002, 1.83, 7.46], [-1.59, -0.917, 7.47], [-0.001, 0.005, 8.122], [-3.197, -0.003, 8.084], [-1.597, 2.754, 8.072], [-1.588, 2.754, 10.006], [-3.185, -0.004, 10.028], [-1.592, 4.578, 10.68], [0.013, 0.018, 10.14], [-4.779, -0.86, 10.777], [-3.142, 1.827, 10.753], [-0.329, -0.044, 13.161], [-0.342, 2.734, 13.24], [-2.719, 1.365, 13.272], [-2.741, -1.369, 13.29], [-1.277, 1.614, 15.562], [-1.259, 4.348, 15.5], [-3.665, 2.959, 15.548], [-3.689, 0.249, 15.579], [-2.771, 4.184, 17.859], [-0.381, 5.565, 17.875], [-5.183, 0.084, 17.97], [-2.786, 1.456, 17.966], [-1.881, -0.104, 20.124], [-4.272, -1.484, 20.121], [-1.871, 2.633, 20.453], [-4.259, 1.247, 20.451]]}, "structure_relaxed_in_r2scan": {"lattice_angstrom": [[0.0, 5.523, 0.0], [-4.783, -2.761, 0.0], [-2.25, -1.534, 37.926]], "species": ["Ta", "Ta", "Ir", "Ir", "Ir", "Ir", "Ta", "Ta", "N", "N", "N", "Ga", "Ga", "Ga", "N", "N", "N", "Ga", "Ga", "Ga", "N", "N", "N", "Ga", "Ga", "Ga", "N", "N", "N", "Ga", "Ga", "Ga", "N", "N", "N", "Ga", "Ga", "Ga", "N", "N", "N", "Ga", "Ga", "Ga", "N", "N", "N", "Ga", "Ga", "Ga", "N", "N", "N", "Ga", "Ga", "Ga", "N", "N", "Ga", "N", "Ga", "Ga", "Ta", "Ir", "Ir", "Ta", "Ta", "Ir", "Ir", "Ta", "Ta", "Ta", "Ir", "Ir", "Ir", "Ir", "Ta", "Ta"], "cartesian_positions_angstrom": [[-3.046, -0.928, -15.394], [-0.679, 0.488, -15.414], [-0.643, 3.201, -15.102], [-3.076, 1.811, -15.093], [-4.24, -1.637, -13.188], [-1.899, -0.145, -13.196], [-1.825, 2.601, -12.78], [-4.211, 1.206, -12.416], [-1.597, 2.758, -10.687], [-4.709, 2.655, -10.719], [-3.253, 0.122, -10.698], [-4.761, -0.976, -10.128], [-1.63, -0.871, -10.139], [-3.136, 1.878, -9.885], [-0.001, 1.831, -8.14], [-1.602, -0.912, -8.146], [-3.182, 1.849, -7.994], [-3.192, -0.024, -7.458], [-0.025, 0.011, -7.453], [-1.566, 2.781, -7.456], [-3.189, -0.008, -5.508], [-0.009, 0.005, -5.506], [-1.586, 2.768, -5.508], [0.0, 1.842, -4.86], [-1.595, -0.919, -4.86], [-3.189, 1.842, -4.877], [0.0, 1.841, -2.917], [-1.594, -0.92, -2.917], [-3.188, 1.841, -2.917], [-3.188, 0.0, -2.277], [0.0, 0.0, -2.277], [-1.594, 2.761, -2.277], [-3.188, 0.0, -0.32], [0.0, 0.0, -0.32], [-1.594, 2.761, -0.32], [0.0, 1.841, 0.32], [-1.594, -0.92, 0.32], [-3.188, 1.841, 0.32], [0.0, 1.841, 2.277], [-1.594, -0.92, 2.277], [-3.188, 1.841, 2.277], [-3.188, 0.0, 2.917], [0.0, 0.0, 2.917], [-1.594, 2.761, 2.917], [-3.187, -0.004, 4.866], [0.001, -0.004, 4.861], [-1.595, 2.758, 4.869], [0.002, 1.833, 5.506], [-1.59, -0.921, 5.51], [-3.193, 1.837, 5.512], [-3.199, 1.834, 7.464], [0.005, 1.825, 7.453], [-1.586, -0.921, 7.458], [-0.001, -0.002, 8.127], [-3.188, -0.012, 8.101], [-1.592, 2.751, 8.08], [-1.588, 2.752, 10.004], [-3.175, -0.014, 10.043], [-1.577, 4.566, 10.718], [0.014, 0.013, 10.12], [-4.783, -0.867, 10.768], [-3.148, 1.83, 10.76], [-0.394, 0.088, 13.213], [-0.401, 2.88, 13.187], [-2.781, 1.551, 13.262], [-2.815, -1.197, 13.316], [-1.296, 1.765, 15.541], [-1.306, 4.472, 15.554], [-3.71, 3.122, 15.593], [-3.716, 0.418, 15.55], [-2.811, 4.312, 17.899], [-0.419, 5.684, 17.905], [-5.207, 0.193, 17.932], [-2.809, 1.57, 17.926], [-1.938, 0.044, 20.194], [-4.338, -1.34, 20.194], [-1.912, 2.773, 20.322], [-4.29, 1.373, 20.358]]}}], "run_times": ["structure search with the learned potential PET-MAD (78 atoms): 506 s on 16 vCPUs (AMD EPYC).", "r²SCAN relaxation in our DFT code (78 atoms): 296 s on 16 vCPUs (AMD EPYC).", "r²SCAN single point in our DFT code (78 atoms): 428 s on 16 vCPUs (Intel Xeon)."]}